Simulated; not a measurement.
{"what": "The least recoil energy that knocks O off a surface, as in sputtering and in the ion step of plasma atomic layer etching", "surface": "bare amorphous Al₂O₃", "kick": "It's given to the O atom, along the outward normal.", "series": "Other records change the material, its ending, the modifier, its coverage, the kicked atoms or the angle.", "method": "Born–Oppenheimer molecular dynamics in plane-wave PAW DFT, with r²SCAN in VASP, a cutoff of 400 eV and no dipole correction. It has Γ alone, Gaussian smearing of 0.08 eV, whose free energy it follows, and the PAW files Al, H and O.", "search": "The kicked atoms are given one common velocity, and the rest start still, at 0 K. Velocity Verlet moves them on VASP's forces, with no thermostat and a time step that keeps each move under about 0.1 Å. As bonds stretch, the electrons are solved again from spin-polarised starts, and a lower state is taken. A trial near the threshold then goes back to about where that state became the lower. The energy that it still gains is added to the outward motion of the kicked atoms and their ligands. A trial ends once the leading atom has turned back, or has come clear, with whatever it carries, by 2.5 Å more than the covalent radii's sum and at least 4 Å, or by 0.8 Å less once it's over the whole slab and pulled by under 0.2 eV/Å. One that does neither in 1.6 ps or 700 steps, or that nears the slab's next image, counts as not leaving. One that is clear counts as leaving if it has energy to spare. That is its kinetic energy along the normal, less the binding that remains and the numerical drift of the total energy, of which a hot molecule, or one with atoms that weren't kicked, is charged only its rise's share. The binding comes from the slab and the fragment calculated apart, each neutral and as it stands. Kicks are tried until one that takes it off and one that doesn't lie within 6%. That assumes that a stronger kick never does less, which can fail where the atom runs into others or can take them with it. Where that seemed likely, a weaker kick was tried too.", "limits": "This is one site and one direction, and counts only the first flight. What leaves is taken to be neutral, and the electrons stay in their lowest state that was found. Their total spin is free to change, which a real flight may be too quick for, and would then cost more. There are no vibrations, which would spread the threshold, and no spin–orbit coupling, which would lower it for a heavy open-shell atom. It isn't the ion energy at which sputtering begins, since an ion passes on only part of its energy, and that has to be turned outwards.", "check_against_measurements": "Three thresholds in r²SCAN were checked against electron-beam damage. A threshold's largest part is the energy to free an atom, which was checked by 24 elements' cohesive energies, without zero-point or spin–orbit terms. In r²SCAN those are a mean of 0.36 eV (6%) off, and the differences between elements 0.51 eV (25%), of which 94% have the right sign. The three thresholds meet the marks that were set beforehand, and those differences miss theirs, of 20%. Neither check has a surface of this sort, so it's unchecked.", "slab": "Al₃₆H₆O₅₇, over 111 Å². The slab was cut from a glass that the learned potential PET-MAD-S 1.6 quenched from the melt, and that r²SCAN+rVV10 relaxed to zero stress. Its lower part is held, and carries three split water molecules. That potential placed the water, and annealed the slab, and r²SCAN+rVV10 then chose among several forms. This is one patch of 1.1 nm² of one glass, whose sites differ from each other and from other patches'. Its lattice is r²SCAN+rVV10's, from our DFT code. Its free atoms were relaxed in r²SCAN in VASP, to a largest force of 0.04 eV/Å.", "threshold_in_r²SCAN": {"eV": 11.0, "between_eV": [10.87, 11.21], "found": "as the middle of those two kicks, to within 1.5%", "the_O_leaves_just_above_it_as": "O", "ratio_to_the_frozen_removal_energy": 1.28, "note": "After a kick of 10.87 eV, O turns back, with any bonds to the slab stretched far or broken. It then still has 0.5 eV of sideways motion, and wasn't followed further, so it might bounce off, and a kick under this threshold remove it in the end."}, "the_kicked_atoms": {"about": "In r²SCAN, before the kick. Bonds are judged by distance, up to 1.25 times the covalent radii's sum, but none is counted between a compound's cations, and only one for an H on a non-metal. Bader's charges scatter by about 0.1 e between like atoms.", "kicked_mass_Da": 16.0, "depth_of_the_O_under_the_highest_atom_Å": 0.0, "bonds_to_the_rest_Å": {"O–Al": [1.67, 1.78]}, "Bader_charges_e": {"the_kicked_O": -1.6, "mean_of_the_atoms_that_hold_it": {"Al": 2.46}}, "the_slab's_gap_on_these_k_points_eV": 4.39}, "frozen_removal_energy": {"about": "The energy to take the kicked atoms far away with every atom frozen, theirs and the slab's, as single points on the r²SCAN structure. The slab and the free atoms are each neutral, and each the lowest that a few starting spins led to. The other methods start from r²SCAN's electronic states, and only rVV10 has long-range dispersion. Nothing relaxes, so it's more than a desorption energy.", "eV": {"r²SCAN": 8.59, "r²SCAN+rVV10": 8.64, "PBEsol": 8.73, "RPBE": 7.95, "HSE06": 8.22}, "the_methods": "agree that it costs energy", "spread_eV": 0.78, "spread_%_of_r²SCAN's": 9.1, "moments_in_r²SCAN_μB": {"free O": 2, "the slab that is left": 0.0}}, "trials_in_r²SCAN": [{"kick_eV": 10.87, "outcome": "the O turned back, while still moving fast sideways", "after_fs": 162, "steps_calculated": 78, "highest_rise_Å": 4.11, "gained_by_changes_of_spin_state_eV": 0.1, "drift_of_the_total_energy_%_of_the_kick": 0.9}, {"kick_eV": 11.21, "outcome": "O leaves", "after_fs": 92, "steps_calculated": 60, "highest_rise_Å": 4.62, "kinetic_energy_along_the_normal_eV": 0.64, "binding_that_remains_eV": 0.24, "spare_eV": 0.32, "gained_by_changes_of_spin_state_eV": 0.05, "drift_of_the_total_energy_%_of_the_kick": 0.8}, {"kick_eV": 11.58, "outcome": "O leaves", "after_fs": 73, "steps_calculated": 55, "highest_rise_Å": 4.43, "kinetic_energy_along_the_normal_eV": 1.31, "binding_that_remains_eV": 0.2, "spare_eV": 1.01, "gained_by_changes_of_spin_state_eV": 0.07, "drift_of_the_total_energy_%_of_the_kick": 0.8}, {"kick_eV": 12.33, "outcome": "O leaves", "after_fs": 58, "steps_calculated": 51, "highest_rise_Å": 4.23, "kinetic_energy_along_the_normal_eV": 2.42, "binding_that_remains_eV": 0.15, "spare_eV": 2.19, "gained_by_changes_of_spin_state_eV": 0.11, "drift_of_the_total_energy_%_of_the_kick": 0.7}], "the_slowest_flight_that_left": {"about": "In r²SCAN, after the kick of 11.21 eV. The rise, the kinetic energy and the pull are along the normal, for the centre of mass of the kicked atoms with any ligands that hung on them, less any that have broken away. Their moment is that within the PAW spheres, which hold only part of it.", "columns": ["fs", "rise_Å", "kinetic_energy_eV", "the_cell's_potential_energy_eV", "pull_back_eV_per_Å", "moment_μB"], "rows": [[4.73, 0.54, 9.8, 1.4, 4.76, 0.0], [10.04, 1.07, 6.8, 4.15, 6.02, 0.0], [15.4, 1.5, 4.38, 6.14, 4.55, 0.41], [23.35, 2.02, 2.9, 7.36, 1.77, 1.14], [32.5, 2.52, 2.09, 8.02, 1.46, 1.24], [44.69, 3.07, 1.42, 8.62, 0.96, 1.32], [56.4, 3.52, 1.06, 8.94, 0.63, 1.37], [71.29, 4.01, 0.81, 9.12, 0.37, 1.39], [89.53, 4.55, 0.66, 9.36, 0.2, 1.4]], "hardest_pull_eV_per_Å": 6.04, "at_a_rise_of_Å": 0.98, "as_O_comes_clear": {"angle_from_the_normal_deg": 43, "kinetic_energy_of_its_sideways_motion_eV": 0.56, "kinetic_energy_of_the_slab_eV": 0.68, "largest_move_of_an_atom_of_the_slab_Å": 0.85}}, "least_energy_of_a_particle_that_could_give_the_kick": {"about": "By the kinematics of one elastic head-on collision, from the r²SCAN threshold. They hold only for one direct hit from behind the atom, as by an electron that has crossed a thin foil, and aren't thresholds for a plasma's ions.", "an_ion_eV": {"He": 17.2, "Ne": 11.2, "Ar": 13.5, "Kr": 20.5, "Xe": 28.5}, "an_electron_keV": 75.0}, "tests_of_the_method": {"The frozen removal energy in r²SCAN on a shifted 2×2 mesh": {"eV": 8.64, "difference_eV": 0.04, "difference_%": 0.5}}, "structure": {"about": "In Å, with atoms counted from 0.", "cell": [[10.363, 0.0, 0.0], [-0.074, 10.699, 0.0], [0.0, 0.0, 24.1]], "symbols": ["Al", "Al", "O", "O", "O", "Al", "O", "Al", "O", "O", "O", "Al", "O", "O", "O", "Al", "O", "Al", "Al", "Al", "Al", "O", "O", "O", "O", "Al", "O", "O", "O", "Al", "O", "Al", "O", "Al", "Al", "O", "O", "O", "O", "Al", "Al", "O", "Al", "O", "O", "O", "O", "O", "Al", "O", "Al", "O", "O", "Al", "Al", "O", "O", "Al", "O", "Al", "O", "Al", "Al", "O", "Al", "O", "O", "Al", "O", "O", "O", "Al", "Al", "O", "Al", "O", "O", "O", "O", "Al", "O", "O", "Al", "Al", "O", "O", "O", "Al", "Al", "O", "O", "H", "H", "O", "H", "H", "O", "H", "H"], "positions": [[1.776, 5.05, 4.104], [1.059, 2.227, 4.485], [7.309, 9.059, 3.923], [9.895, 2.857, 3.856], [2.843, 6.349, 4.106], [8.641, 10.293, 4.097], [2.407, 3.369, 4.13], [9.449, 4.684, 4.081], [7.394, 1.112, 4.008], [9.609, 8.793, 4.656], [0.419, 4.942, 5.326], [3.141, 7.388, 5.432], [5.21, 2.731, 4.013], [3.776, 9.044, 5.201], [1.708, 0.529, 4.281], [8.071, 7.672, 4.858], [9.387, 0.712, 5.424], [8.473, 2.212, 4.85], [3.864, 3.176, 5.336], [5.698, 9.097, 4.78], [2.936, 10.63, 5.5], [1.593, 7.613, 6.329], [4.031, 1.361, 5.509], [7.882, 4.029, 4.639], [8.667, 6.339, 3.703], [10.305, 8.272, 6.16], [9.011, 7.104, 6.36], [6.329, 7.542, 5.528], [4.096, 6.629, 6.674], [0.954, 4.024, 6.782], [0.801, 2.328, 6.245], [0.226, 0.58, 6.739], [2.728, 4.054, 6.619], [5.694, 1.061, 4.626], [6.879, 4.149, 6.114], [1.936, 10.629, 6.955], [9.971, 9.604, 7.252], [5.972, 10.427, 5.972], [5.134, 4.168, 6.174], [8.94, 6.031, 7.782], [1.844, 7.187, 8.061], [10.147, 4.62, 8.005], [5.875, 6.843, 7.183], [7.274, 5.504, 7.122], [5.208, 5.952, 8.648], [2.461, 5.635, 8.629], [7.605, 2.534, 6.503], [9.78, 1.365, 8.181], [4.009, 4.947, 7.604], [0.12, 7.361, 8.536], [5.89, 10.108, 7.681], [2.35, 1.483, 9.235], [4.573, 3.488, 8.721], [9.88, 4.623, 9.892], [2.53, 10.359, 8.694], [8.536, 5.842, 9.513], [2.55, 8.521, 8.957], [10.086, 9.042, 8.918], [6.297, 8.393, 8.15], [8.094, 1.825, 7.999], [0.7, 5.584, 10.807], [5.924, 3.265, 9.87], [0.598, 1.372, 9.527], [4.403, 10.534, 8.562], [5.124, 6.056, 10.372], [0.77, 10.313, 9.56], [7.579, 2.78, 9.427], [3.498, 2.629, 9.847], [2.949, 3.866, 10.87], [8.55, 9.051, 9.794], [8.768, 6.794, 12.119], [6.905, 8.341, 9.831], [2.707, 8.369, 10.781], [7.261, 0.355, 8.477], [8.733, 2.619, 10.887], [3.532, 6.703, 10.906], [8.685, 0.959, 11.197], [6.448, 7.079, 10.866], [0.0, 2.872, 10.196], [2.389, 5.386, 10.399], [6.085, 4.655, 10.939], [1.194, 8.136, 11.57], [4.852, 0.041, 10.345], [7.794, 10.625, 10.149], [3.442, 9.912, 10.99], [5.001, 1.804, 10.53], [6.28, 9.86, 10.599], [-0.015, 6.976, 11.622], [7.716, 5.729, 11.162], [8.694, 4.232, 11.414], [0.467, 5.129, 2.828], [0.559, 4.656, 2.0], [9.216, 6.821, 3.071], [5.081, 10.394, 3.52], [5.632, 10.403, 2.731], [5.85, 3.325, 3.611], [9.748, 10.666, 2.761], [9.607, 0.713, 2.198], [1.074, 0.032, 3.696]], "held_atoms": [0, 1, 2, 3, 4, 5, 6, 7, 8, 9, 10, 11, 12, 13, 14, 15, 16, 17, 18, 19, 20, 21, 22, 23, 24, 25, 26, 27, 28, 29, 30, 31, 32, 33, 34, 35, 36, 37, 38, 42, 43, 46, 48, 90, 91, 92, 93, 94, 95, 96, 97, 98], "kicked_atoms": [70], "direction_of_the_kick": [0, 0, 1], "moves_of_over_0.2_Å_by_the_end_of_the_trial_at_11.21_eV": {"O 56": [-0.24, 0.0, 0.06], "O 60": [0.03, -0.06, 0.31], "O 70": [1.89, -0.4, 4.62], "Al 72": [-0.2, 0.05, 0.09], "O 80": [-0.22, -0.04, -0.09], "O 81": [-0.07, 0.03, 0.25], "Al 87": [0.27, -0.18, 0.78], "Al 88": [-0.25, -0.27, -0.27]}}, "run_times": ["r²SCAN relaxation in VASP (99 atoms): 562 s on 16 vCPUs (AMD EPYC).", "single point in VASP (r²SCAN), 7 runs (98 to 99 atoms): 87 to 544 s each on 16 vCPUs (AMD EPYC).", "single points of a free atom or molecule in VASP, in several spin states (r²SCAN) (1 atoms): 37 s on 16 vCPUs (AMD EPYC).", "a leg of a r²SCAN trajectory in VASP, 9 runs (99 atoms): 2,456 to 4,816 s each on 16 vCPUs (AMD EPYC).", "single points in VASP (r²SCAN, r²SCAN+rVV10, PBEsol, RPBE), 2 runs (98 to 99 atoms): 122 to 164 s each on 16 vCPUs (AMD EPYC).", "single points of a free atom or molecule in VASP, in several spin states (r²SCAN, r²SCAN+rVV10, PBEsol, RPBE) (1 atoms): 45 s on 16 vCPUs (AMD EPYC).", "r²SCAN single point in VASP, with Bader's charges by critic2 (99 atoms): 93 s on 16 vCPUs (AMD EPYC).", "single points in VASP (r²SCAN, HSE06), 2 runs (98 to 99 atoms): 328 to 467 s each on 16 vCPUs (AMD EPYC).", "single points of a free atom or molecule in VASP, in several spin states (r²SCAN, HSE06) (1 atoms): 55 s on 16 vCPUs (AMD EPYC)."]}